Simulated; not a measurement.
{"formula": "Mg4Ag3Au2", "space_group": "C2/m", "property": "relaxed structure and formation energy", "method": {"name": "r²SCAN", "program": "dft", "known_error": "On alloys and other crystals with few anions or none in our tests, it missed measured formation enthalpies by 0.05 eV per atom and volumes by 1.5% on average. Its competing phases and elements may have used any of our builds. Put on one zero, their energies agreed within 0.13 meV per atom in nine of ten, but about one magnetic run in fifty ended in another state."}, "notes": ["The values with spin–orbit coupling rest on a further run, with no atom moved. All the others leave it out.", "The hull is built from a list of measured and predicted phases of these elements, in the same method. Most of those were relaxed by a learned potential and then loosely by DFT, which in a few left the potential's cell as it was.", "In our tests the cohesive energies of 22 transition metals missed by 0.4 eV per atom on average, and a compound carries its elements' errors in proportion.", "The states at the Fermi level are averaged over about 0.1 eV.", "A label such as Mg1 counts that element's sites, in the structure's order.", "The formation energy is relative to hcp Mg, fcc Ag and fcc Au.", "Our list of phases has no other structure of this formula, so none was compared."], "structure": {"cell": {"a": 8.045, "b": 4.577, "c": 8.67, "beta": 91.29}, "sites": [["Mg", "4i", 0.0022, 0, 0.3253], ["Mg", "4i", 0.3341, 0, 0.1129], ["Ag", "2a", 0, 0, 0], ["Ag", "4i", 0.334, 0, 0.4517], ["Au", "4i", 0.3316, 0, 0.7883]], "relaxed_in": "r²SCAN", "before_relaxation": {"source": "a calculated one from the Alexandria database", "space_group": "C2/m", "cell": {"a": 8.461, "b": 4.448, "c": 8.778, "beta": 96.44}, "sites": [["Mg", "4i", 0.0107, 0, 0.3274], ["Mg", "4i", 0.3375, 0, 0.1122], ["Ag", "2a", 0, 0, 0], ["Ag", "4i", 0.3371, 0, 0.4488], ["Au", "4i", 0.3233, 0, 0.7862]]}}, "values": {"formation_energy_eV_per_atom": -0.357, "energy_above_hull_meV_per_atom": 29, "cohesive_energy_eV_per_atom": 2.83, "band_gap_eV": 0.0, "states_at_fermi_level_per_eV_per_atom": 0.27, "unenhanced_sommerfeld_coefficient_mJ_per_K2_per_mol_of_atoms": 0.64, "density_g_per_cm3": 8.48, "volume_Å3_per_atom": 17.73, "magnetic_order": "none", "formation_energy_with_spin_orbit_eV_per_atom": -0.363, "band_gap_with_spin_orbit_eV": 0.0, "states_at_fermi_level_with_spin_orbit_per_eV_per_atom": 0.28, "dimensions_of_bonding": 3, "is_polar": false, "nearest_neighbours_Å": {"Ag–Ag": 2.78, "Mg–Au": 2.79, "Mg–Ag": 2.82}, "neighbours": {"Mg1": "7 Ag (4 at 2.82 to 2.89 and 3 at 3.26 to 3.36 Å), 3 Au at 2.84 Å and 4 Mg (1 at 3.03, 2 at 3.22 and 1 at 3.28 Å)", "Mg2": "4 Au (2 at 2.79, 1 at 2.80 and 1 at 2.81 Å), 4 Ag (2 at 2.83, 1 at 2.84 and 1 at 2.94 Å) and 6 Mg (2 at 3.22, 3 at 3.28 and 1 at 3.35 Å)", "Ag1": "8 Mg (2 at 2.82, 4 at 2.83 and 2 at 2.84 Å) and 6 Au (4 at 3.21 and 2 at 3.27 Å)", "Ag2": "3 Ag (1 at 2.78 and 2 at 2.80 Å), 7 Mg at 2.86 to 3.36 Å and 4 Au (1 at 2.92, 2 at 3.35 and 1 at 3.44 Å)", "Au": "7 Mg at 2.79 to 2.84 Å and 7 Ag at 2.92 to 3.44 Å"}, "lowest_mixture_of_other_formulas": [{"formula": "Mg2AgAu", "space_group": "Fm-3m", "share_of_atoms": 0.622, "formation_energy_eV_per_atom": -0.433, "structure_is_from": "the Materials Project"}, {"formula": "Mg3AgAu2", "space_group": "P-3m1", "share_of_atoms": 0.2, "formation_energy_eV_per_atom": -0.493, "structure_is_from": "Alexandria"}, {"formula": "Mg3Ag13", "space_group": "P4mm", "share_of_atoms": 0.178, "formation_energy_eV_per_atom": -0.098, "structure_is_by_analogy": true}], "energy_above_that_mixture_meV_per_atom": 29}, "notes_on_the_results": {"notes": ["DFT reaches this structure both by itself and after a learned potential has taken the relaxation's first steps. No distortion of lower symmetry was looked for, except any that an order of spins or orbitals brings, so the crystal may be unstable against one.", "No lower state came from starting with parallel spins."]}, "run_times": {"relaxation_and_ground_state": ["The learned potential PET-MAD, first guess at the structure, which DFT may not use (9 atoms): 15 s on 4 vCPUs (AMD EPYC).", "r²SCAN single point, 5 runs (9 atoms): from 12 s (192 k-points, light settings) to 22 s (192 k-points, spin-polarised, light settings) on 4 vCPUs (AMD EPYC), summing to 77 s.", "r²SCAN relaxation, 4 runs (9 atoms): from 8 s (96 k-points, 7 steps) to 22 s (605 k-points, 7 steps) on 16 vCPUs (AMD EPYC), summing to 57 s.", "r²SCAN relaxation (9 atoms, 96 k-points, 2 steps): 11 s on 4 vCPUs (AMD EPYC).", "r²SCAN single point with band energies (9 atoms, 300 k-points, bands at 348 k-points): 12 s on 16 vCPUs (AMD EPYC).", "r²SCAN single point with density of states (9 atoms, 144 k-points, 1,152-point k-mesh for the density of states): 8 s on 16 vCPUs (AMD EPYC).", "r²SCAN+SOC single point with density of states (9 atoms, 144 k-points, 1,152-point k-mesh for the density of states): 35 s on 16 vCPUs (AMD EPYC).", "Together these used 37 vCPU-minutes."]}}